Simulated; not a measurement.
{"formula": "Sr4AlMoO8", "space_group": "Cmmm", "property": "phonon spectrum", "method": {"name": "harmonic phonons by finite displacements in r²SCAN+U", "program": "Our DFT code for the forces and phonopy 4.13 for the interpolation, with our own scripts for the force constants and sums", "known_error": "In our tests of r²SCAN, 11 of 136 crystals with a measured structure had an imaginary mode, and in 7 crystals whose lowest mode was at 20i to 73i cm⁻¹, VASP's lay within 9 cm⁻¹ of it."}, "notes": ["The force constants are from frozen waves at 6 distinct wavevectors, on a superlattice that is at least 10 Å across.", "The LO–TO splitting is from Born charges and ε∞ found by perturbation theory in our DFT code with PBEsol+U, on the crystal as relaxed in PBEsol+U, with a U of 4.38 eV on Mo, so the longitudinal modes and the highest frequency are less sure than the rest.", "The zone's boundary is listed only where a wave doubles the cell.", "The dispersion's lines are in the reciprocal axes of the conventional cell, and run from Γ up to the wave that doubles the primitive cell. A point with * is interpolated, which is least sure for the lowest branches, and can make a real mode imaginary. At ζ = 0 the longitudinal modes have their shift for that direction.", "A negative frequency is an imaginary one.", "Wavevectors q are in the reciprocal axes of the conventional cell. After ≡ comes the shortest equivalent one.", "The remaining notes are on the crystal's structure and ground state.", "The gap in r²SCAN+U may be too narrow, but a U on Mo or W can also open a gap in a crystal that is really a metal.", "r²SCAN+U can choose the wrong magnetic order, or give one to a crystal that really has none.", "A U can give moments to a compound with one d electron that really has none, as it does the metal SrVO₃, and VO₂, whose ions really pair."], "caution": "Some of these results are doubtful; see the notes after them.", "structure": {"cell": {"a": 5.4, "b": 12.677, "c": 5.459}, "sites": [["Sr", "4i", 0, 0.3502, 0], ["Sr", "4j", 0, 0.1453, 0.5], ["Al", "2a", 0, 0, 0], ["Mo", "2c", 0.5, 0, 0.5], ["O", "4i", 0, 0.1545, 0], ["O", "4j", 0, 0.3396, 0.5], ["O", "8o", 0.25, 0, 0.2459]], "relaxed_in": "r²SCAN+U (U = 2.7 eV on Mo)", "starting_structure": "a guess, made by putting other elements into another crystal's structure, and relaxing or resizing it with learned potentials"}, "values": {"has_imaginary_modes": true, "most_imaginary_frequency_cm-1": -319, "most_imaginary_at": "q = (0, 0, 1/2)", "highest_frequency_cm-1": 835, "optical_frequencies_at_gamma_cm-1": [-293, 104, 116, 119, 130, 133, 135, 136, 146, 154, 164, 168, 170, 207, 210, 217, 239, 240, 257, 276, 283, 287, 301, 324, 335, 353, 389, 395, 413, 422, 465, 470, 473, 500, 511, 576, 663, 668, 835], "frequencies_at_zone_boundary_cm-1": {"q = (0, 0, 1/2)": [-319, 93, 94, 105, 112, 113, 124, 125, 135, 144, 146, 160, 184, 193, 194, 194, 229, 231, 239, 251, 253, 282, 308, 317, 318, 320, 329, 348, 394, 400, 404, 419, 421, 486, 494, 495, 533, 548, 552, 559, 800, 824], "q = (1/2, 1/2, 0)": [-312, 96, 100, 105, 119, 119, 120, 120, 131, 140, 158, 171, 175, 183, 193, 200, 200, 205, 235, 249, 252, 286, 287, 306, 331, 352, 360, 384, 384, 395, 405, 416, 443, 466, 467, 527, 532, 532, 567, 573, 788, 823], "q = (1, 0, 1/2) ≡ (0, 1, 1/2)": [-302, 92, 99, 112, 112, 119, 125, 137, 139, 141, 167, 169, 176, 190, 193, 194, 198, 199, 218, 249, 262, 270, 273, 307, 315, 320, 336, 360, 387, 394, 404, 451, 473, 474, 484, 486, 537, 546, 552, 583, 791, 821], "q = (1, 0, 0) ≡ (0, 1, 0)": [-279, 74, 78, 88, 96, 116, 123, 131, 136, 143, 145, 155, 159, 160, 162, 174, 175, 206, 216, 239, 243, 258, 259, 262, 298, 308, 334, 338, 352, 381, 420, 439, 448, 467, 471, 490, 498, 612, 621, 663, 668, 835], "q = (1/2, 1/2, 1/2)": [-95, 96, 99, 114, 117, 120, 121, 136, 137, 150, 155, 179, 179, 184, 186, 207, 227, 246, 273, 274, 283, 292, 312, 324, 330, 342, 349, 352, 383, 395, 406, 416, 461, 472, 481, 517, 522, 542, 662, 678, 689, 789]}, "dispersion_cm-1": {"(ζ, 0, 0)": {"ζ = 0": [-293, 0, 0, 0, 104, 116, 119, 130, 133, 135, 136, 146, 154, 164, 168, 194, 207, 210, 217, 239, 257, 271, 276, 283, 287, 301, 335, 353, 389, 395, 413, 422, 422, 470, 473, 500, 511, 536, 576, 668, 744, 835], "ζ = 1/2*": [-312, 94, 105, 106, 112, 116, 120, 125, 134, 139, 159, 168, 175, 185, 186, 191, 205, 224, 234, 238, 256, 283, 294, 300, 331, 352, 360, 383, 396, 399, 401, 405, 446, 454, 481, 521, 532, 534, 567, 572, 788, 824], "ζ = 1": [-279, 74, 78, 88, 96, 116, 123, 131, 136, 143, 145, 155, 159, 160, 162, 174, 175, 206, 216, 239, 243, 258, 259, 262, 298, 308, 334, 338, 352, 381, 420, 439, 448, 467, 471, 490, 498, 612, 621, 663, 668, 835]}, "(0, ζ, 0)": {"ζ = 0": [-293, 0, 0, 0, 104, 116, 119, 130, 133, 135, 136, 146, 154, 164, 168, 170, 207, 217, 236, 239, 240, 257, 276, 283, 287, 309, 324, 335, 353, 389, 413, 422, 447, 465, 473, 500, 508, 576, 639, 663, 668, 835], "ζ = 1/2*": [-286, 43, 47, 86, 105, 109, 122, 123, 130, 133, 136, 151, 162, 163, 169, 181, 190, 197, 223, 244, 246, 257, 271, 273, 291, 309, 331, 334, 352, 385, 417, 433, 444, 466, 472, 498, 501, 591, 634, 663, 668, 835], "ζ = 1": [-279, 74, 78, 88, 96, 116, 123, 131, 136, 143, 145, 155, 159, 160, 162, 174, 175, 206, 216, 239, 243, 258, 259, 262, 298, 308, 334, 338, 352, 381, 420, 439, 448, 467, 471, 490, 498, 612, 621, 663, 668, 835]}, "(0, 0, ζ)": {"ζ = 0": [-293, 0, 0, 0, 104, 116, 119, 130, 135, 135, 136, 146, 154, 168, 170, 198, 207, 210, 217, 240, 257, 257, 276, 283, 295, 301, 324, 335, 389, 395, 413, 422, 437, 465, 470, 500, 511, 535, 576, 663, 752, 835], "ζ = 1/4*": [-303, 56, 74, 94, 107, 123, 125, 127, 129, 137, 139, 170, 173, 180, 181, 189, 206, 218, 232, 249, 267, 280, 286, 297, 303, 308, 327, 344, 394, 395, 413, 418, 432, 458, 475, 493, 505, 544, 566, 633, 774, 833], "ζ = 1/2": [-319, 93, 94, 105, 112, 113, 124, 125, 135, 144, 146, 160, 184, 193, 194, 194, 229, 231, 239, 251, 253, 282, 308, 317, 318, 320, 329, 348, 394, 400, 404, 419, 421, 486, 494, 495, 533, 548, 552, 559, 800, 824]}}, "density_of_states": {"bin_width_cm-1": 50, "percent_of_modes": [0, 4, 17, 15, 8, 9, 8, 7, 8, 7, 4, 4, 1, 1, 1, 1, 2], "percent_imaginary": 2.4}, "mean_frequency_cm-1": null, "zero_point_energy_meV_per_atom": null, "vibrational_entropy_J_per_K_mol_atoms": null, "isochoric_heat_capacity_J_per_K_mol_atoms": null}, "ground_state": {"method": "r²SCAN+U", "program": "our DFT code", "energy_above_hull_meV_per_atom": 0, "magnetic_order": "antiferromagnetic"}, "notes_on_the_results": {"notes": ["There are imaginary modes at 6 of the 6 wavevectors that were calculated. The lowest calculated mode is 319i cm⁻¹ at q = (0, 0, 1/2). It has 92% of its kinetic energy on O, and moves the atoms mostly along a. O moves furthest. So the crystal, as calculated, would distort at 0 K.", "The optical frequencies at Γ are without the shift of the longitudinal modes, which takes none above the highest.", "The sums over the modes don't count as values, since they need every mode to be real. With every imaginary mode, which is 2.4% of all, taken as a real one of the same size, the sums over the zone give a mean frequency of 311 cm⁻¹, a zero-point energy of 57.9 meV per atom, and at 298 K an entropy of 21.8 and a heat capacity of 20.2 J/(K·mol of atoms).", "The forces are those of its calculated antiferromagnetic order at 0 K."]}, "run_times": {"this_property": ["Our DFT code, r²SCAN+U single point, 65 runs (spin-polarised): from 27 s (28 atoms, 64 k-points) to 2.0 min (56 atoms, 32 k-points) on 16 vCPUs, summing to 78 min.", "Our DFT code, PBEsol+U single point, 2 runs (28 atoms, 45 k-points, spin-polarised): 25 to 26 s each on 4 vCPUs (AMD EPYC).", "Our DFT code, PBEsol+U single point (28 atoms, 135 k-points, spin-polarised): 17 s on 16 vCPUs (AMD EPYC).", "Our DFT code, PBEsol+U search for the lowest filling of the orbitals (28 atoms, 16 k-points, spin-polarised, light settings): 75 s on 4 vCPUs (AMD EPYC).", "Our DFT code, PBEsol+U relaxation (28 atoms, 45 k-points, spin-polarised, 6 steps): 14 s on 16 vCPUs (AMD EPYC).", "Our DFT code, PBEsol+U single point with band energies, 2 runs (28 atoms, 135 k-points, spin-polarised): 14 s (bands at 16 k-points) and 33 s (bands at 47 k-points) on 16 vCPUs.", "Our DFT code, PBEsol+U DFPT permittivity and Born charges with their ground state (28 atoms, 81 k-points, further k-points of its own for the field's response, spin-polarised): 99 s on 16 vCPUs (AMD EPYC).", "phonopy, phonon spectrum and thermal properties from given force constants (14 atoms): 4 s on 4 vCPUs (AMD EPYC).", "phonopy, phonon density of states from given force constants (14 atoms): 2 s on 4 vCPUs (AMD EPYC).", "phonopy, phonon dispersion from given force constants (14 atoms): 2 s on 4 vCPUs (AMD EPYC).", "Together these used 22 vCPU-hours."]}}